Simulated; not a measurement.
{"formula": "WMoFeB2", "space_group": "Imm2", "property": "magnetic moments under pressure", "method": {"name": "r²SCAN, from cells of slightly less and more volume with the shape and atoms relaxed, at 0 K", "program": "dft", "known_error": "In our tests of r²SCAN on three strongly magnetic metals, the net moment's fall with pressure was within 12% of the measured one in two of them, but three times too small in YFe₂, and in 29 crystals whose d ln m/d ln V was 1 or more, another meta-GGA found no magnetic order in half, and typically differed by a factor of two in the rest."}, "notes": ["The values leave out spin–orbit coupling.", "The remaining notes are on the crystal's structure and ground state.", "r²SCAN puts the magnetic metals Cr, Fe and Co too low in energy beside many of their compounds, so one that has been made can seem unstable, most of all where that element is among its competing phases.", "r²SCAN can give a metal moments that are too large, or that the real one lacks, and can choose the wrong order."], "caution": "The crystal's structure or ground state is in some doubt; see the notes after the results.", "structure": {"cell": {"a": 3.12, "b": 4.643, "c": 7.141}, "sites": [["W", "2a", 0, 0, 0], ["Mo", "2a", 0, 0, 0.4066], ["Fe", "2b", 0, 0.5, 0.204], ["B", "4d", 0, 0.3035, 0.7036]], "relaxed_in": "r²SCAN", "starting_structure": "a calculated one from the Open Quantum Materials Database"}, "values": {"log_moment_slope_with_log_volume": 3.31, "hydrostatic_bulk_modulus_GPa": 299}, "ground_state": {"method": "r²SCAN", "program": "dft", "energy_above_hull_meV_per_atom": 26, "magnetic_order": "antiferromagnetic"}, "notes_on_the_results": {"notes": ["With 2% less and more volume (steps of 0.02 in ln V), and the shape and atoms relaxed, in the same magnetic order, the pressure changes by +6.22 and −5.75 GPa, which is a bulk modulus of 299 GPa. Each 1% of volume changes a by 0.35%, b by 0.35% and c by 0.29%.", "The integral of the spin density's size, which is 0.45 μB per atom, changes by −7.03% when squeezed and by +6.22% when stretched, so d ln m/d ln V is 3.31.", "The remaining notes are on the crystal's structure and ground state.", "In its magnetic order, a distortion strains the crystal by up to 0.3% and shifts atoms by up to 0.01 Å, which is averaged out in the structure that is given."]}, "run_times": {"this_property": ["r²SCAN relaxation in a fixed cell, 7 runs (10 atoms, 960 k-points, spin-polarised): from 55 s (2 steps) to 83 s (4 steps) on 16 vCPUs (AMD EPYC), summing to 8.2 min."]}}